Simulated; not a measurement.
{"formula": "Hg3AsSe4Br", "space_group": "P6_3mc", "property": "Raman spectrum", "method": {"name": "harmonic modes at Γ, from force constants by displacements in r²SCAN+rVV10, and Born charges and Raman tensors by perturbation theory in r²SCAN, with Placzek's formula for a powder's areas at 532 nm and 300 K, off resonance", "program": "The DFT code, with our own scripts for the modes, their symmetries and their areas", "known_error": "In our tests on 40 insulators, half of 110 measured Raman lines were met within 1.4%, and nine in ten within 7%; the line of largest area was the one that is measured strongest in 8 of 10 crystals (whose spectra we took from memory), and no efficiency was set against a measured one."}, "notes": ["Strongest means of largest area. Widths aren't calculated, and a narrow line may stand taller.", "Only a few kinds of bond are examined in naming a mode's motion, so it may also stretch others.", "Polar modes are given at their transverse frequencies, with only the Raman area that is scattered within about 15 cm⁻¹ of those. Their longitudinal and oblique waves scatter at other frequencies, and are left out of the lines, the total and the shares.", "The values leave out spin–orbit coupling.", "The remaining notes are on the crystal's structure and ground state.", "The gap in r²SCAN+rVV10 is typically 20 to 30% too narrow, by our tests."], "caution": "Some of these results are doubtful; see the notes after them.", "values": {"lines_allowed_by_symmetry": 23, "strongest_line_cm-1": 163, "strongest_line_percent_of_area": 33, "strongest_line_efficiency_1e-9_per_cm_per_sr": 7600, "total_efficiency_1e-9_per_cm_per_sr": 23000, "lines": [{"frequency_cm-1": 20, "symmetry": "E2", "area_percent_of_strongest": null, "kinetic_energy_and_motion": "Hg 94%"}, {"frequency_cm-1": 24, "symmetry": "E1", "area_percent_of_strongest": null, "kinetic_energy_and_motion": "Hg 95%"}, {"frequency_cm-1": 34, "symmetry": "E2", "area_percent_of_strongest": null, "kinetic_energy_and_motion": "Hg 74%, Se 23%"}, {"frequency_cm-1": 48, "symmetry": "E2", "area_percent_of_strongest": null, "kinetic_energy_and_motion": "Hg 69%, Se 23%"}, {"frequency_cm-1": 49, "symmetry": "E1", "area_percent_of_strongest": null, "kinetic_energy_and_motion": "Hg 74%, Se 21%"}, {"frequency_cm-1": 57, "symmetry": "A1", "area_percent_of_strongest": 1, "kinetic_energy_and_motion": "Hg 65%, Se 20%"}, {"frequency_cm-1": 58, "symmetry": "E2", "area_percent_of_strongest": "<1", "kinetic_energy_and_motion": "Br 61%, Se 22%"}, {"frequency_cm-1": 62, "symmetry": "E1", "area_percent_of_strongest": 13, "kinetic_energy_and_motion": "Br 75%"}, {"frequency_cm-1": 78, "symmetry": "E1", "area_percent_of_strongest": 27, "kinetic_energy_and_motion": "Se 38%, Hg 28%, As 23%"}, {"frequency_cm-1": 80, "symmetry": "E2", "area_percent_of_strongest": 13, "kinetic_energy_and_motion": "Br 36%, Se 33%, As 19%"}, {"frequency_cm-1": 83, "symmetry": "A1", "area_percent_of_strongest": 15, "kinetic_energy_and_motion": "Hg 49%, Se 30%, As 22%"}, {"frequency_cm-1": 95, "symmetry": "A1", "area_percent_of_strongest": 6, "kinetic_energy_and_motion": "Br 87%"}, {"frequency_cm-1": 139, "symmetry": "E2", "area_percent_of_strongest": "<1", "kinetic_energy_and_motion": "Se 79%, Hg 20%; stretches Hg–Se"}, {"frequency_cm-1": 139, "symmetry": "E1", "area_percent_of_strongest": "<1", "kinetic_energy_and_motion": "Se 80%, Hg 17%; stretches Hg–Se"}, {"frequency_cm-1": 163, "symmetry": "A1", "area_percent_of_strongest": 100, "kinetic_energy_and_motion": "Se 96%; stretches Hg–Se"}, {"frequency_cm-1": 170, "symmetry": "E1", "area_percent_of_strongest": 3, "kinetic_energy_and_motion": "Se 97%; stretches Hg–Se"}, {"frequency_cm-1": 172, "symmetry": "E2", "area_percent_of_strongest": "<1", "kinetic_energy_and_motion": "Se 94%; stretches Hg–Se"}, {"frequency_cm-1": 179, "symmetry": "E2", "area_percent_of_strongest": 8, "kinetic_energy_and_motion": "Se 78%, Hg 22%; stretches Hg–Se"}, {"frequency_cm-1": 181, "symmetry": "E1", "area_percent_of_strongest": 19, "kinetic_energy_and_motion": "Se 75%, Hg 24%; stretches Hg–Se"}, {"frequency_cm-1": 195, "symmetry": "A1", "area_percent_of_strongest": 1, "kinetic_energy_and_motion": "Se 72%, Hg 23%; stretches Hg–Se"}, {"frequency_cm-1": 235, "symmetry": "E2", "area_percent_of_strongest": 20, "kinetic_energy_and_motion": "As 56%, Se 44%; stretches As–Se"}, {"frequency_cm-1": 236, "symmetry": "E1", "area_percent_of_strongest": 50, "kinetic_energy_and_motion": "As 55%, Se 45%; stretches As–Se"}, {"frequency_cm-1": 271, "symmetry": "A1", "area_percent_of_strongest": 26, "kinetic_energy_and_motion": "As 51%, Se 49%; stretches As–Se"}], "optical_modes_by_where_symmetry_allows_them": {"Raman": "9E2", "Raman and infrared": "6A1 + 8E1", "neither Raman nor infrared": "2A2 + 7B1 + 2B2"}, "mean_electronic_permittivity": 8.33}, "structure": {"cell": {"a": 7.768, "c": 9.442}, "sites": [["Hg", "6c", 0.4971, 0.5029, 0], ["As", "2a", 0, 0, 0.02], ["Se", "2b", "1/3", "2/3", 0.1422], ["Se", "6c", 0.1496, 0.8504, 0.3779], ["Br", "2b", "1/3", "2/3", 0.7182]], "relaxed_in": "r²SCAN+rVV10", "starting_structure": "a measured one from the Crystallography Open Database"}, "ground_state": {"method": "r²SCAN+rVV10", "program": "dft", "energy_above_hull_meV_per_atom": 0, "magnetic_order": "none"}, "notes_on_the_results": {"notes": ["Its lines under 50 cm⁻¹ aren't counted among the strongest, in the shares or in the efficiencies. They lie close to the laser's own line, and their areas go nearly as the inverse square of an unsure frequency. As calculated, and in percent of the strongest line above 50 cm⁻¹, those areas are 14 at 20, 4 at 24, 57 at 34, 3 at 48 and 13 at 49 cm⁻¹.", "In the vibration at 163 cm⁻¹, with the largest move of an atom taken as 0.1 Å, the first-order changes of length include +0.04 to +0.06 Å for Hg–Se (2.58 to 2.65 Å long, and changing most at 2.58).", "For the three strongest lines above 50 cm⁻¹, the sites with at least 15% of the kinetic energy are: Se2 (49%) and Se1 (47%) in the A1 line at 163 cm⁻¹; As (55%) and Se2 (44%) in the E1 line at 236 cm⁻¹; Se2 (38%), Hg (28%) and As (23%) in the E1 line at 78 cm⁻¹. An element's sites are numbered in the structure's order.", "With a least direct gap of only 1.66 eV in r²SCAN+rVV10, the Raman strengths are rough, and in our test a gap of 1.2 eV gave ZnO the wrong strongest line. They grow fast as a gap narrows, so any error in the gap shows in them, and a laser of 2.33 eV that is near the real gap, or above it, gives other strengths, by resonance.", "A separate calculation of its harmonic spectrum, by frozen waves, found no imaginary mode at its own wavevectors."]}, "run_times": {"this_property": ["r²SCAN+rVV10 finite-difference Γ-point phonons with their ground state (18 atoms, 48 k-points): 3.0 min on 16 vCPUs (Intel Xeon).", "r²SCAN DFPT permittivity and Born charges with their ground state (18 atoms, 48 k-points, 100-point k-mesh for the density and further k-points of its own for the field's response): 75 s on 16 vCPUs (AMD EPYC).", "r²SCAN DFPT Raman tensors and χ⁽²⁾ with their ground state (18 atoms, 3×3×3 k-mesh, 294-point k-mesh for the density and further k-points of its own for the field's response): 11 min on 16 vCPUs (Intel Xeon).", "Together these used 4.1 vCPU-hours."]}}